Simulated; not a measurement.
{"formula": "Sr2ZnSbO6", "space_group": "I4/m", "property": "band gap", "method": {"name": "HSE06, without phonons or spin–orbit coupling", "program": "dft", "known_error": "We have no test on such magnets, and in our tests on 44 magnetic insulators of 3d metals HSE06 missed the measured gap by 0.7 eV on average."}, "notes": ["The least direct gap is taken within one spin.", "HSE06's band edges were sought on its k-mesh, at points where the ground state's bands lie at or near their edges, and where its own levels pointed to a narrower gap. So a place that symmetry doesn't fix is usually taken from those bands, and is only rough.", "HSE06 with spin–orbit coupling isn't set up here for magnets.", "Spin–orbit coupling, which is left out, may change this gap.", "Coordinates of k are in the reciprocal axes of the conventional cell.", "The remaining notes are on the crystal's structure and ground state.", "r²SCAN can give a metal moments that are too large, or that the real one lacks, and can choose the wrong order."], "caution": "The crystal's structure or ground state is in some doubt; see the notes after the results.", "structure": {"cell": {"a": 5.611, "c": 8.061}, "sites": [["Sr", "4d", 0, 0.5, 0.25], ["Zn", "2a", 0, 0, 0], ["Sb", "2b", 0, 0, 0.5], ["O", "4e", 0, 0, 0.2552], ["O", "8h", 0.2164, 0.2925, 0]], "relaxed_in": "r²SCAN", "starting_structure": "a calculated one from the Open Quantum Materials Database"}, "values": {"band_gap_eV": 0.2, "gap_type": "indirect", "valence_top_at": "near k = (0.13, 0.53, 0)", "conduction_bottom_at": "near k = (0.27, 0.67, 0)", "least_direct_gap_eV": 0.25, "least_direct_gap_at": "near k = (0.13, 0.53, 0)", "band_gap_with_spin_orbit_eV": null, "sizes_of_the_largest_moments_within_atomic_spheres_μB": {"O": 0.21}}, "ground_state": {"method": "r²SCAN", "program": "dft", "energy_above_hull_meV_per_atom": 67, "band_gap_eV": 0.0, "band_gap_with_spin_orbit_eV": 0.0, "magnetic_order": "ferromagnetic"}, "notes_on_the_results": {"notes": ["At their nearest, the two edges' k-points lie 0.21 Å⁻¹ apart.", "Both edges belong to the minority spin.", "The remaining notes are on the crystal's structure and ground state.", "The crystal's carriers and moments are those of holes in its anions' p bands. A functional without exact exchange spreads such holes too far, and so can a hybrid on the same symmetric structure. A real crystal would probably trap them, on single anions or in bonds between two, and not be a magnetic metal."]}, "run_times": {"this_property": ["HSE06 single point with band energies, 2 runs (10 atoms, 5×5×5 k-mesh, spin-polarised): 37 s (bands at 9 k-points) and 52 s (bands at 13 k-points) on 16 vCPUs (AMD EPYC)."]}}